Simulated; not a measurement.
{"formula": "Ca2FeSi2", "space_group": "C2/m", "property": "magnetic ground state among collinear orders", "method": {"name": "r²SCAN", "program": "dft", "known_error": "On metals of V to Ni other than oxides and halides in our tests, it told rightly whether a magnet has a net moment or is an antiferromagnet in 82 of 96, made strong magnets' net moments 14% too large on average, and gave moments to 13 of 22 that have no magnetic order. Its competing phases and elements may have used any of our builds. Put on one zero, their energies agreed within 0.13 meV per atom in nine of ten, but about one magnetic run in fifty ended in another state."}, "notes": ["The moments are spins alone, and a site's is that within a sphere whose radius is about 0.4 of its atom's shortest bond.", "A label such as Ca1 counts that element's sites, in the structure's order.", "r²SCAN puts the magnetic metals Cr, Fe and Co too low in energy beside many of their compounds, so one that has been made can seem unstable, most of all where that element is among its competing phases.", "Plain r²SCAN's moments in the antiferromagnetic metals that we tested were about right where the measured ones are large, but 1 to 2 μB too high where those are about 2 μB or less. Plain r²SCAN also gives moments, small or large, to many metals that have no magnetic order."], "caution": "Some of these results are doubtful; see the notes after them.", "structure": {"cell": {"a": 10.702, "b": 4.313, "c": 10.295, "beta": 119.62}, "sites": [["Ca", "4i", 0.0038, 0, 0.1737], ["Ca", "4i", 0.1874, 0, 0.6056], ["Fe", "4i", 0.2774, 0, 0.1292], ["Si", "4i", 0.3467, 0, 0.9357], ["Si", "4i", 0.5017, 0, 0.3801]], "relaxed_in": "r²SCAN", "starting_structure": "a calculated one from the Alexandria database"}, "values": {"magnetic_order": "antiferromagnetic", "kind_of_order_is_decided_in_this_method": true, "net_moment_μB_per_formula_unit": 0.0, "site_moments_μB": {"Ca1": [0.03, -0.03], "Fe": [2.67, -2.67]}, "list_of_orders": [{"order": "spins opposed in all of the Fe–Fe pairs at 3.19 Å, all at 5.20 Å and none at 6.72 Å", "energy_meV_per_magnetic_atom": -92}, {"order": "the ground state's order (spins opposed in half of the Fe–Fe pairs at 3.19 Å, none at 5.20 Å and all at 6.72 Å)", "energy_meV_per_magnetic_atom": -89}, {"order": "spins opposed in half of the Fe–Fe pairs at 3.19 Å, all at 5.20 Å and all at 6.72 Å", "energy_meV_per_magnetic_atom": -79}, {"order": "spins opposed in all of the Fe–Fe pairs at 3.19 Å, none at 5.20 Å and none at 6.72 Å", "energy_meV_per_magnetic_atom": -73}, {"order": "parallel spins", "energy_meV_per_magnetic_atom": 0}]}, "ground_state": {"method": "r²SCAN", "program": "dft", "energy_above_hull_meV_per_atom": 94}, "notes_on_the_results": {"notes": ["By their coarse meshes of k-points, the list's energies can be several meV off.", "Spins are opposed in half of the Fe–Fe pairs at 3.25 Å and in all at 4.31 Å. The spins form alternating (1 1 −2) layers, 3.3 Å apart.", "This is the lowest state found from 13 collinear starts. The list's distances and energies, per Fe, are from rougher runs with fewer k-points, on the structure relaxed from parallel spins. With the two compared states relaxed and with the full k-points, this state lies 108 meV per Fe below parallel spins. The order that is lowest in the list ends 1.2 meV per Fe above this one. The list leaves out further states, from −70 up.", "By our own fit to the orders' energies, the Fe–Fe pairs at 3.19 Å favour opposed spins, yet this order has half of them parallel. So a non-collinear order, which this search leaves out, may be lower.", "In its magnetic order, a distortion strains the crystal by up to 0.4% and shifts atoms by up to 0.02 Å, which is averaged out in the structure that is given."]}}